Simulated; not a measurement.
{"series": "Ions by the loss of NHMe2 from Zr(NHMe2)X4, in the gas", "what_changes": "the ligand X", "about": "These values are gathered from the members' own records, and the series may have further members that aren't given here. A pair of members is compared in the methods that have both. The methods disagree on it if two put it in opposite orders, each by more than any stated margin, and it's otherwise too close to tell if one is within that margin. Signs are counted likewise. A percentage is null where the mean size is within the margin. Agreement between methods doesn't show that they're right.", "quantities": [{"quantity": "the threshold at 0 K of dissociative ionisation, in eV", "methods_and_checks": ["A threshold is the least energy that an electron has to bring for the parts at rest, with no barrier or resonance calculated, and a negative one means that the step gives out energy. Single points in PySCF, in a triple-zeta basis with diffuse functions (quadruple zeta for CCSD(T)), on ωB97X-D3(BJ) structures, with a shared spin–orbit shift and, unless the value is vertical, zero-point energy. A member may never have been made. Each ion has the lowest form that any start reached. Other isomers weren't searched for, and may lie lower. The check that follows covers only the members that are marked as within it. On 16 measured thresholds of dissociative ionisation (of halomethanes, three hydrides and three carbonyls), ωB97M-V is off by a mean of 0.25 eV (2.1%), which passes the limit of 3% that was set beforehand, as do its trends."], "members": [{"member": "e⁻ + ZrF4(NHMe2) → ZrF4⁺ + HNMe2 + 2 e⁻ (X = F)", "ωB97M-V": 14.95, "PBE0-D3(BJ)": 14.73, "r²SCAN-D4": 14.58, "B2GP-PLYP-D3(BJ)": 15.24}, {"member": "e⁻ + ZrCl4(NHMe2) → ZrCl4⁺ + HNMe2 + 2 e⁻ (X = Cl)", "ωB97M-V": 12.41, "PBE0-D3(BJ)": 12.18, "r²SCAN-D4": 12.11, "B2GP-PLYP-D3(BJ)": 12.46}, {"member": "e⁻ + Zr(OMe)4(NHMe2) → Zr(OMe)4⁺ + HNMe2 + 2 e⁻ (X = OMe, methoxo)", "ωB97M-V": 9.71, "PBE0-D3(BJ)": 9.47, "r²SCAN-D4": 9.36, "B2GP-PLYP-D3(BJ)": 9.78}], "agreement": {"margin": 0.05, "all methods": {"on_each_member's_sign": {"agree": 3, "disagree": 0}, "on_each_pair's_order": {"agree": 3, "disagree": 0}}, "PBE0-D3(BJ) against ωB97M-V": {"on_each_member's_sign": {"agree": 3, "disagree": 0}, "on_each_pair's_order": {"agree": 3, "disagree": 0}, "mean_difference": -0.23, "mean_absolute_difference_as_percent_of_the_mean_size": 1.9, "mean_absolute_difference_in_changes_between_members_as_percent_of_their_mean_size": 0.4}, "r²SCAN-D4 against ωB97M-V": {"on_each_member's_sign": {"agree": 3, "disagree": 0}, "on_each_pair's_order": {"agree": 3, "disagree": 0}, "mean_difference": -0.34, "mean_absolute_difference_as_percent_of_the_mean_size": 2.8, "mean_absolute_difference_in_changes_between_members_as_percent_of_their_mean_size": 1.3}, "B2GP-PLYP-D3(BJ) against ωB97M-V": {"on_each_member's_sign": {"agree": 3, "disagree": 0}, "on_each_pair's_order": {"agree": 3, "disagree": 0}, "mean_difference": 0.137, "mean_absolute_difference_as_percent_of_the_mean_size": 1.1, "mean_absolute_difference_in_changes_between_members_as_percent_of_their_mean_size": 4.6}}}, {"quantity": "the threshold at 0 K of dissociative attachment, with the electron on what remains, in eV", "methods_and_checks": ["A threshold is the least energy that an electron has to bring for the parts at rest, with no barrier or resonance calculated, and a negative one means that the step gives out energy. Single points in PySCF, in a triple-zeta basis with diffuse functions (quadruple zeta for CCSD(T)), on ωB97X-D3(BJ) structures, with a shared spin–orbit shift and, unless the value is vertical, zero-point energy. A member may never have been made. Each ion has the lowest form that any start reached. Other isomers weren't searched for, and may lie lower. Thresholds of attachment aren't checked against measurements."], "members": [{"member": "e⁻ + ZrF4(NHMe2) → ZrF4⁻ + HNMe2 (X = F)", "ωB97M-V": 0.59, "PBE0-D3(BJ)": 0.53, "r²SCAN-D4": 0.54, "B2GP-PLYP-D3(BJ)": 0.66}, {"member": "e⁻ + ZrCl4(NHMe2) → ZrCl4⁻ + HNMe2 (X = Cl)", "ωB97M-V": -0.58, "PBE0-D3(BJ)": -0.52, "r²SCAN-D4": -0.48, "B2GP-PLYP-D3(BJ)": -0.36}, {"member": "e⁻ + Zr(OMe)4(NHMe2) → Zr(OMe)4⁻ + HNMe2 (X = OMe, methoxo)", "ωB97M-V": 1.25, "PBE0-D3(BJ)": 1.14, "r²SCAN-D4": 1.05, "B2GP-PLYP-D3(BJ)": 1.37}], "agreement": {"margin": 0.05, "all methods": {"on_each_member's_sign": {"agree": 3, "disagree": 0}, "on_each_pair's_order": {"agree": 3, "disagree": 0}}, "PBE0-D3(BJ) against ωB97M-V": {"on_each_member's_sign": {"agree": 3, "disagree": 0}, "on_each_pair's_order": {"agree": 3, "disagree": 0}, "mean_difference": -0.0367, "mean_absolute_difference_as_percent_of_the_mean_size": 9.5, "mean_absolute_difference_in_changes_between_members_as_percent_of_their_mean_size": 9.3}, "r²SCAN-D4 against ωB97M-V": {"on_each_member's_sign": {"agree": 3, "disagree": 0}, "on_each_pair's_order": {"agree": 3, "disagree": 0}, "mean_difference": -0.05, "mean_absolute_difference_as_percent_of_the_mean_size": 14.5, "mean_absolute_difference_in_changes_between_members_as_percent_of_their_mean_size": 16.4}, "B2GP-PLYP-D3(BJ) against ωB97M-V": {"on_each_member's_sign": {"agree": 3, "disagree": 0}, "on_each_pair's_order": {"agree": 3, "disagree": 0}, "mean_difference": 0.137, "mean_absolute_difference_as_percent_of_the_mean_size": 16.9, "mean_absolute_difference_in_changes_between_members_as_percent_of_their_mean_size": 8.2}}}]}